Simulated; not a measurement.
{"formula": "LiTlHgTe2", "space_group": "C2/m", "property": "Bader charges", "method": {"name": "r²SCAN+rVV10, with Bader's analysis of the density", "program": "our DFT code", "known_error": "In our tests on over 100 crystals, our DFT code's and VASP's mean charges of an element differed by 0.01 e in the median, and by about 0.3 e at most, in perchlorates, where our DFT code's match a calculation with all the electrons."}, "notes": ["Sites are numbered by element in the order of the structure's list, and are given only where an element's atoms differ by 0.05 e or more.", "A Bader charge is not an oxidation state: in a salt it's usually smaller, and in an alloy it also counts how the atoms share the space.", "Our own script averages the atoms' charges, and gives any maximum of the density on a bond between two like atoms of a non-metal or metalloid to those atoms.", "The values leave out spin–orbit coupling.", "The remaining notes are on the crystal's structure and ground state.", "Without spin–orbit coupling, a narrow gap in r²SCAN+rVV10 of a compound of Sb, Te, Hg or Tl can be too wide as well as too narrow.", "With spin–orbit coupling a gap in r²SCAN+rVV10 is usually too narrow, so it needn't be nearer the real one than the gap without."], "caution": "The crystal's structure or ground state is in some doubt; see the notes after the results.", "values": {"mean_charges_e": {"Li": 0.88, "Tl": 0.49, "Hg": 0.13, "Te": -0.75}, "charges_of_unlike_sites_e": {"Te1": -0.58, "Te2": -0.91}, "mean_basin_volumes_Å3": {"Li": 4.0, "Tl": 30.9, "Hg": 28.4, "Te": 42.5}}, "structure": {"cell": {"a": 14.519, "b": 4.596, "c": 11.024, "beta": 126.19}, "sites": [["Li", "4i", 0.1176, 0, 0.4087], ["Tl", "4i", 0.3562, 0, 0.8303], ["Hg", "4i", 0.387, 0, 0.2351], ["Te", "4i", 0.0812, 0, 0.8832], ["Te", "4i", 0.3232, 0, 0.425]], "relaxed_in": "r²SCAN+rVV10", "starting_structure": "a calculated one from the Alexandria database"}, "ground_state": {"method": "r²SCAN+rVV10", "program": "our DFT code", "energy_above_hull_meV_per_atom": 30, "magnetic_order": "none"}, "notes_on_the_results": {"notes": ["The remaining notes are on the crystal's structure and ground state.", "The crystal's relaxation moved far from the starting structure."]}, "run_times": {"this_property": ["Our DFT code, r²SCAN+rVV10 single point with Bader charges (10 atoms, 144 k-points): 7 s on 16 vCPUs (AMD EPYC)."]}}